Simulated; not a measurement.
{"step": "AlH(CH3CH(CH3)O)* → AlH* + CH3CH(CH3)O*", "face": "γ-TiAl(110)", "about": "Part of a network of reactions for the thermal atomic layer deposition of TiAl on itself. The slab was cut from the crystal at rev-vdW-DF2's lattice (a = 2.808, c = 4.064 Å), and is 8.4 Å thick, with its lowest 57% of atoms held and Al outermost. Its indices are those of the usual four-atom cell, whose a is √2 times that one. In rev-vdW-DF2 it had the lowest surface energy, by only 1 to 3%, of 8 endings of 5 low-index faces that aren't polar, each in its smallest cell, at chemical potentials midway between those of the film's equilibria with its two neighbouring solids. In rev-vdW-DF2's tests of this slab with Cl, CO and an adatom, a finer k-mesh than the energies' moved an energy of adsorption by up to 0.02 eV (1.3%), a wider cell (where the site was the same) by 0.02 eV (1.4%), and more held layers by 0.09 eV (6.0%), where the percentages are of those energies' mean size. The film is taken to be this form of the crystal, though it may grow in another, or be amorphous. The clean slab has no moment in rev-vdW-DF2, but r²SCAN+rVV10 has a magnetic state that is 5 meV an atom lower, which isn't used.", "method": "Plane-wave PAW DFT in our DFT code. rev-vdW-DF2 made the structures and vibrations, from starts that learned potentials proposed, and r²SCAN+rVV10, optB88-vdW and RPBE are single points on those structures. optB88-vdW is close kin to rev-vdW-DF2, so their agreement shows little, and RPBE has no dispersion, so it binds large fragments too weakly. A star marks what is adsorbed. Each fragment is alone in its cell on a clean face, where a film that grows is crowded and rough. Energies are electronic, with no zero-point energy unless they say so. The slab is Al48Ti36, with its lowest 48 atoms held, in a cell of 1.37 nm² by 27.5 Å, with a dipole correction. Its k-mesh is 2×2 shifted for structures and 3×3 for energies, which are extrapolated from a Gaussian smearing of 0.2 eV. Each energy had a search for lower electronic states. rev-vdW-DF2's also tested for a magnet, and the other methods have spin only where it found one. Wavenumbers are with the slab held still, so by the reduced mass the stretch of a bond to one of its atoms is too low, by up to about half where that atom is much the lighter. Reactants and products are each at their lowest found, and apart, from runs that aren't among those timed here. Atoms count as bonded within 1.22 times the sum of their covalent radii plus 0.1 Å, and hollows of different stacking aren't told apart.", "search": "The learned potential PET-MAD began 18 scans and 40 guesses with the bonds half made, and refined the lowest, which it also tried at 24 other places. Another learned potential climbed from 32 copies of the lowest tops. DFT tried 4 of the lowest paths, and a lower one may exist. Moves between sites and conformers are taken to be faster than the step. One calculator jumped between all these structures, which is the likely cause of any warning on its trajectory's energy.", "known_errors": ["Against 15 barriers of small molecules on Ru, Rh, Ir and NiAl, derived from measurements (three are those of functionals that match molecular beams, one of them RPBE), the mean absolute error was 0.41 eV (46% of the mean size) in rev-vdW-DF2, 0.50 (55%) in r²SCAN+rVV10, 0.35 (39%) in optB88-vdW and 0.16 (18%) in RPBE. On average rev-vdW-DF2 put the 7 from the gas 0.56 eV (77%) too low, the 5 splittings on the surface 0.29 eV (31%) too low and the 3 recombinations 0.28 eV (22%) too high. In rev-vdW-DF2, 29 differences between them of over 0.2 eV (0.87 on average) were 58% off, and 86% had the right sign. So rev-vdW-DF2 missed our pass mark (0.2 eV and 25%, with differences under 50% off and 85% right in sign). RPBE met it. Trends between faces are barely tested. No measured case had a halogen, a precursor or a large ligand, or was on Mo or a silicide.", "In all 26 whole reactions that were checked against tabulated enthalpies (of metal halides, carbonyls and RuO₄), all four methods put the way from the gaseous precursor to the film too far uphill, by a mean 1.6 to 1.9 eV a molecule (47% to 57% of the mean size). Their spread doesn't show this error, and how it's shared among the steps is unknown.", "A random 162 steps were searched again on PET-MAD alone, about three times as hard and from another seed. In rev-vdW-DF2 its top was over 0.1 eV lower (about 14% of a typical barrier) in 24, and that much higher in 11. Only 10 of the lower ones were converged saddles that lead to the products, and those were at most 0.5 eV lower.", "As a test of the program alone, VASP made r²SCAN+rVV10 single points on the same structures for 1099 steps of smaller fragments without spin. Its barriers differed from our DFT code's by a mean 0.004 eV (0.6% of their mean size), and by at most 0.03."], "outcome": "The top is a saddle that was converged on DFT's forces, with a negative curvature along its mode. DFT relaxations from its two sides gave the structures before and after it. Those could stop at 0.05 eV/Å, so either may be a shelf and no true minimum.", "top_above_the_reactants_eV": {"rev-vdW-DF2": 0.52, "r²SCAN+rVV10": 0.63, "optB88-vdW": 0.54, "RPBE": 0.67, "range": "0.15 eV, 25% of their mean size (0.11 eV without RPBE)"}, "reaction_energy_eV": {"rev-vdW-DF2": 0.2, "r²SCAN+rVV10": 0.23, "optB88-vdW": 0.22, "RPBE": 0.27, "range": "0.07 eV, 30% of their mean size (0.03 eV without RPBE)", "signs": "agree"}, "rates": {"about": "By transition-state theory, at kT/h over the highest in free energy of the top and the two sides, with no tunnelling, diffusion or count of equivalent paths. Where two fragments meet, a constant is per site, and is to be multiplied by both coverages. The adsorbate's atoms vibrate harmonically on a rigid slab, with imaginary modes and those under 50 cm⁻¹ raised to that, which understates the entropy of what is loosely bound.", "°C": [200, 300, 400], "forward": {"rev-vdW-DF2_zero_point_change_to_the_top_eV": -0.02, "rev-vdW-DF2_prefactor_over_the_top_at_300_°C_per_s": "1.8e+12", "log10_rate_constant_per_s": {"rev-vdW-DF2": [7.0, 7.9, 8.6], "r²SCAN+rVV10": [5.8, 6.9, 7.7], "optB88-vdW": [6.8, 7.8, 8.4], "RPBE": [5.3, 6.6, 7.4], "range": [1.7, 1.3, 1.2], "range_without_RPBE": [1.2, 1.0, 0.9]}}, "backward": {"rev-vdW-DF2_zero_point_change_to_the_top_eV": 0.0, "rev-vdW-DF2_prefactor_over_the_top_at_300_°C_per_s": "1.4e+12", "log10_rate_constant_per_s": {"rev-vdW-DF2": [8.8, 9.4, 9.8], "r²SCAN+rVV10": [7.9, 8.6, 9.2], "optB88-vdW": [8.8, 9.4, 9.8], "RPBE": [7.8, 8.6, 9.1], "range": [1.0, 0.8, 0.7], "range_without_RPBE": [0.9, 0.8, 0.6]}}}, "in_rev-vdW-DF2": {"apart": {"AlH(CH3CH(CH3)O)*": "Al to 4 Al and 1 Ti; O to 1 Al", "AlH*": "Al to 4 Al and 1 Ti", "CH3CH(CH3)O*": "O to 2 Al"}, "along_the_path": {"before": {"eV_against_the_top_on_the_structures_mesh": -0.25, "parting_Al1–O12_Å": 2.01, "bonded": "Al to 4 Al and 1 Ti; O to 2 Al"}, "top": {"eV_against_the_top_on_the_structures_mesh": 0.0, "parting_Al1–O12_Å": 2.86, "bonded": "Al to 2 Al and 2 Ti; O to 2 Al"}, "after": {"eV_against_the_top_on_the_structures_mesh": -0.32, "parting_Al1–O12_Å": 3.94, "bonded": "Al to 4 Al and 1 Ti; O to 2 Al"}}, "at_the_top": {"bonds_to_the_slab_Å": {"Al1–Al(s)": [2.55, 2.65], "Al1–Ti(s)": [2.77, 2.83], "O12–Al(s)": [1.92, 1.94]}, "own_bonds_Å": {"C2–C6": 1.52, "C6–C8": 1.52, "C6–O12": 1.47, "Al1–H13": 1.6}, "bader_charge_e": -1.44, "bader_charges_e": {"Al1": 0.25, "C2": 0.02, "C6": 0.43, "C8": 0.01, "O12": -1.46}, "work_function_eV": {"clean": 4.29, "with_it": 3.98}, "d_band_centre_of_the_bonded_atoms_when_clean_eV": 1.13, "largest_move_of_a_slab_atom_Å": 0.3, "wavenumbers_cm-1": "68i 55 65 81 148 193 216 234 243 265 273 389 393 454 497 515 781 890 904 922 1076 1133 1153 1294 1322 1352 1366 1428 1429 1441 1451 1826 2865 2929 2934 2996 2999 3014 3020", "structure_Å": "Al1 0.00 0.00 1.17; C2 2.83 2.62 3.40; H3 1.81 2.39 3.74; H4 3.48 2.75 4.28; H5 2.82 3.57 2.85; C6 3.37 1.50 2.52; H7 4.37 1.77 2.14; C8 3.43 0.16 3.23; H9 2.44 -0.14 3.60; H10 3.82 -0.63 2.57; H11 4.11 0.23 4.10; O12 2.50 1.38 1.35; H13 0.02 0.07 2.76; Ti(s) 0.15 -1.40 -1.22; Ti(s) 0.06 1.33 -1.33; Al(s) -2.25 -0.07 -0.04; Al(s) 2.41 -0.08 0.07; Al(s) 2.15 2.76 0.06"}}, "run_times": ["a search for a fragment's poses with the learned potential PET-MAD (97 atoms): 777 s on 16 vCPUs (AMD EPYC).", "a search for a step's saddles with the learned potential PET-MAD (97 atoms): 1,341 s on 16 vCPUs (AMD EPYC).", "rev-vdW-DF2 search for a saddle and its ends in our DFT code, with the learned potential PET-MAD choosing the steps, 2 runs (97 atoms): 397 to 2,513 s each on 16 vCPUs (AMD EPYC).", "rev-vdW-DF2 relaxation of a slab in our DFT code (84 atoms): 24 s on 16 vCPUs (AMD EPYC).", "rev-vdW-DF2 single point on a slab in our DFT code, with a search for lower electronic states, 3 runs (84 to 97 atoms): 22 to 315 s each on 16 vCPUs (AMD EPYC).", "r²SCAN+rVV10 single point on a slab in our DFT code, with a search for lower electronic states, 2 runs (84 to 97 atoms): 122 to 148 s each on 16 vCPUs (AMD EPYC).", "optB88-vdW single point on a slab in our DFT code, with a search for lower electronic states, 2 runs (84 to 97 atoms): 37 to 58 s each on 16 vCPUs (AMD EPYC).", "RPBE single point on a slab in our DFT code, with a search for lower electronic states, 2 runs (84 to 97 atoms): 27 to 62 s each on 16 vCPUs (AMD EPYC).", "searches for saddles and their ends with a learned potential, and not DFT (97 atoms): 7 s on one shared H100.", "rev-vdW-DF2 force constants of an adsorbate by finite differences in our DFT code, 3 runs (97 atoms): 373 to 1,455 s each on 16 vCPUs (AMD EPYC, Intel Xeon)."]}